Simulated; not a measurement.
{"formula": "Ba2Ga3Al5", "space_group": "P-4m2", "property": "electric field gradients and quadrupole couplings", "method": {"name": "r²SCAN", "program": "dft", "known_error": "In our tests on 74 crystals, 83 quadrupole couplings of various elements lay typically 10% from the measured ones, and within 25% four times in five, though small ones can be far off."}, "notes": ["The gradients are for atoms at rest. Vzz is the tensor's principal value of largest size. A coupling is the size of eQVzz/h, for the isotope's tabulated quadrupole moment Q (Stone, IAEA, INDC(NDS)-0833, 2021). A site's number counts its element's sites in the structure's order."], "caution": "Some of these results are doubtful; see the notes after them.", "values": {"sites": {"Ba": {"Vzz_1e21_V_per_m2": 3.9, "asymmetry": 0.19, "isotope": "137Ba", "quadrupole_coupling_size_MHz": 22.2, "highest_NQR_line_MHz": 11.2}, "Ga1": {"Vzz_1e21_V_per_m2": -5.51, "asymmetry": 0.0, "isotope": "69Ga", "quadrupole_coupling_size_MHz": 22.8, "highest_NQR_line_MHz": 11.4}, "Ga2": {"Vzz_1e21_V_per_m2": 2.87, "asymmetry": 0.25, "isotope": "69Ga", "quadrupole_coupling_size_MHz": 11.9, "highest_NQR_line_MHz": 6.0}, "Al1": {"Vzz_1e21_V_per_m2": -1.98, "asymmetry": 0.0, "Vzz_axis": "along c", "isotope": "27Al", "quadrupole_coupling_size_MHz": 7.02, "highest_NQR_line_MHz": 2.1}, "Al2": {"Vzz_1e21_V_per_m2": -2.24, "asymmetry": 0.0, "Vzz_axis": "along c", "isotope": "27Al", "quadrupole_coupling_size_MHz": 7.95, "highest_NQR_line_MHz": 2.39}, "Al3": {"Vzz_1e21_V_per_m2": -2.21, "asymmetry": 0.0, "Vzz_axis": "along c", "isotope": "27Al", "quadrupole_coupling_size_MHz": 7.83, "highest_NQR_line_MHz": 2.35}, "Al4": {"Vzz_1e21_V_per_m2": 0.07, "asymmetry": 0.69, "Vzz_axis": "at right angles to c", "isotope": "27Al", "quadrupole_coupling_size_MHz": 0.234, "highest_NQR_line_MHz": 0.065}}}, "structure": {"cell": {"a": 4.548, "c": 11.107}, "sites": [["Ba", "2g", 0, 0.5, 0.2452], ["Ga", "1a", 0, 0, 0], ["Ga", "2g", 0, 0.5, 0.8718], ["Al", "1b", 0.5, 0.5, 0], ["Al", "1c", 0.5, 0.5, 0.5], ["Al", "1d", 0, 0, 0.5], ["Al", "2g", 0, 0.5, 0.6336]], "relaxed_in": "r²SCAN", "starting_structure": "a calculated one from the Alexandria database"}, "ground_state": {"method": "r²SCAN", "program": "dft", "energy_above_hull_meV_per_atom": 24, "magnetic_order": "none"}, "notes_on_the_results": {"notes": ["By Löwdin's projections, Al1's p orbital along the axis of Vzz holds 0.71 electrons, and the two across it 0.59 each on average; Al2's p orbital along the axis of Vzz holds 0.79 electrons, and the two across it 0.64 each on average; Al3's p orbital along the axis of Vzz holds 0.79 electrons, and the two across it 0.64 each on average. These counts move charge from anions to cations, so they compare only between sites with like neighbours, and to about 0.03 electron. In our tests an imbalance of under 0.2 electron followed the gradient poorly.", "At Ba, Ga1 and Ga2, a coarser mesh of k-points may change the gradient by up to a quarter, or by 0.04 × 10²¹ V/m² where it is small.", "The remaining notes are on the crystal's structure and ground state.", "Another structure of this formula, one from Alexandria in space group Ibam, lies 17 meV per atom below the crystal."]}, "run_times": {"this_property": ["r²SCAN single point with electric field gradients (10 atoms, 1,620 k-points): 15 s on 16 vCPUs (AMD EPYC).", "r²SCAN single point with electric field gradients (10 atoms, 784 k-points): 28 s on 4 vCPUs (AMD EPYC).", "r²SCAN single point (10 atoms, 384 k-points): 22 s on 4 vCPUs (AMD EPYC).", "Together these used 7.3 vCPU-minutes."]}}